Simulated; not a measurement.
{"formula": "LaGaZrO5", "space_group": "C2/c", "property": "spin–orbit splittings at the band edges", "method": {"name": "r²SCAN with spin–orbit coupling", "program": "dft", "known_error": "In our tests on 11 semiconductors with no atom heavier than tellurium, r²SCAN's split-off energies were typically 5% under the measured ones (in Carrier and Wei, arXiv:cond-mat/0403409), while its gaps are usually too narrow, and its spin splittings have had only one test against measurement (Sakano et al., arXiv:1205.3005)."}, "notes": ["The bands, and so the gap, were made self-consistent with spin–orbit coupling, with no atom moved.", "The crystal has an inversion, which with time reversal keeps every level twofold, so no band's spins are split.", "Coordinates of k are in the reciprocal axes of the conventional cell.", "The remaining notes are on the crystal's structure and ground state.", "The gap in r²SCAN is typically 20 to 30% too narrow, by our tests."], "values": {"r²SCAN_gap_without_the_coupling_eV": 4.8, "r²SCAN_gap_with_the_coupling_eV": 4.8, "valence_top_at": "near k = (0.27, 0.02, −0.21)", "conduction_bottom_at": "Γ", "valence_spin_splitting_meV": 0, "valence_spin_splitting_coefficient_α_eV_Å": 0, "conduction_spin_splitting_meV": 0, "conduction_spin_splitting_coefficient_α_eV_Å": 0}, "structure": {"cell": {"a": 6.886, "b": 9.394, "c": 7.479, "beta": 112.22}, "sites": [["La", "4e", 0, 0.3339, 0.25], ["Ga", "4e", 0, 0.6803, 0.25], ["Zr", "4a", 0, 0, 0], ["O", "4e", 0, 0.0851, 0.25], ["O", "8f", 0.111, 0.2068, 0.6109], ["O", "8f", 0.1817, 0.4455, 0.9234]], "relaxed_in": "r²SCAN", "starting_structure": "a calculated one from the Alexandria database"}, "ground_state": {"method": "r²SCAN", "program": "dft", "energy_above_hull_meV_per_atom": 33, "magnetic_order": "none"}, "notes_on_the_results": {"notes": ["Without the coupling, neither edge is a threefold level that lies clear of the other bands, so no split-off energy is given."]}, "run_times": {"this_property": ["r²SCAN+SOC single point with band energies (16 atoms, 45 k-points, with a search for the band edges over many further k-points): 34 s on 16 vCPUs (AMD EPYC)."]}}